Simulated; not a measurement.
{"formula": "HfIrGe", "space_group": "Pnma", "property": "electric field gradients and quadrupole couplings", "method": {"name": "r²SCAN", "program": "dft", "known_error": "These runs use's own PAW data, which differ from the ground state's."}, "notes": ["The gradients are for atoms at rest. Vzz is the tensor's principal value of largest size. A coupling is the size of eQVzz/h, for the isotope's tabulated quadrupole moment Q (Stone, IAEA, INDC(NDS)-0833, 2021).", "Spin–orbit coupling is left out, which can move the gradients at and beside Hf and Ir. In our tests it moved some heavy elements' by next to nothing, and Bi's in Bi₂Se₃ by over half."], "caution": "Some of these results are doubtful; see the notes after them.", "values": {"sites": {"Hf": {"Vzz_1e21_V_per_m2": -9.89, "asymmetry": 0.35, "isotope": "177Hf", "quadrupole_coupling_size_MHz": 806, "highest_NQR_line_MHz": 171}, "Ir": {"Vzz_1e21_V_per_m2": -8.8, "asymmetry": 0.67, "Vzz_axis": "at 55° to its shortest bond (to Ge)", "isotope": "191Ir", "quadrupole_coupling_size_MHz": 174, "highest_NQR_line_MHz": 93.1}, "Ge": {"Vzz_1e21_V_per_m2": 0.56, "asymmetry": 0.8, "isotope": "73Ge", "quadrupole_coupling_size_MHz": 2.66, "highest_NQR_line_MHz": 0.419}}}, "structure": {"cell": {"a": 6.512, "b": 4.022, "c": 7.528}, "sites": [["Hf", "4c", 0.0219, 0.25, 0.1862], ["Ir", "4c", 0.1539, 0.25, 0.5649], ["Ge", "4c", 0.2687, 0.25, 0.8814]], "relaxed_in": "r²SCAN", "starting_structure": "a calculated one from the Materials Project"}, "ground_state": {"method": "r²SCAN", "program": "dft", "energy_above_hull_meV_per_atom": 0, "magnetic_order": "none"}, "notes_on_the_results": {"notes": ["By Löwdin's projections in the DFT code, Ir's d orbitals hold 8.04 electrons, and dxy + dx²−y² − (dxz + dyz)/2 − dz² is +0.02, with z along the axis of Vzz. These counts move charge from anions to cations, so they compare only between sites with like neighbours, and to about 0.03 electron. A positive imbalance makes Vzz more positive, but uneven p orbitals, which aren't counted, often outweigh it.", "The gradient at Ir is less sure than the known error says.", "At Hf and Ge, a coarser mesh of k-points may change the gradient by up to a quarter, or by 0.04 × 10²¹ V/m² where it is small.", "The remaining notes are on the crystal's structure and ground state.", "An estimate puts this formula's other structure higher. It rests on a stored DFT result in the DFT code's r²SCAN."]}, "run_times": {"this_property": ["r²SCAN single point with electric field gradients (12 atoms, 924 k-points): 3.0 min on 4 vCPUs (Intel Xeon).", "r²SCAN single point with electric field gradients on a coarser k-mesh as a check (12 atoms, 450 k-points): 80 s on 4 vCPUs (Intel Xeon).", "r²SCAN single point (12 atoms, 450 k-points): 41 s on 4 vCPUs (AMD EPYC).", "Together these used 20 vCPU-minutes."]}}